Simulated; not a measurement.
{"formula": "Sr2LaTa3O11", "space_group": "Immm", "property": "point defect", "of": {"defect": "La vacancy"}, "method": {"name": "r²SCAN supercell at one k-point, searched from several starting structures in PBEsol, corrected for its size, and set against HSE06's band edges", "program": "VASP 6.6.1, with our DFT code for the band edges and the permittivity, and pydefect 0.10.1 for the correction", "known_error": "This sort of defect wasn't checked systematically, but donors' levels deeper than 0.1 eV were 0.4 eV from measured ones on average, and anion vacancies' 0.6 eV; formation energies were 0.5 eV off for Schottky and Frenkel pairs, nearly all in halides, and a like calculation of neutral oxygen vacancies was 0.8 eV off."}, "notes": ["Charges from +1 to −3 were calculated, in a supercell of 68 atoms whose images lie 9.8 Å apart. There, at one mean-value k-point, away from Γ, VASP relaxed 32 defect structures with PBEsol, and then, with r²SCAN, the best at each charge that the defect held. A relaxation stops, often at its first step in the second functional, once it is predicted to gain under 4 meV more in the first or 8 meV in the second, and that gain is counted. One that runs out of steps may have up to 50 meV left. The size correction (after Kumagai and Oba) uses a static permittivity taken as 18 to over 200 by axis. In our DFT code's perturbation theory with r²SCAN a polar vibration is imaginary, at 44i cm⁻¹, so the crystal has no static permittivity of its own, and that vibration is taken as real and very soft.", "The band edges are HSE06's, by our DFT code, 4.6 eV apart. Aligned by the mean electrostatic potential, HSE06's valence-band top lies 0.71 eV below r²SCAN's, and its conduction-band bottom 0.28 eV above r²SCAN's, whose gap is 3.57 eV with the supercell's settings. These values leave out spin–orbit coupling, which narrows the ground state's gap by 0.08 eV. Unless it is said below, a deep level stays put while those edges move, so its depth changes by that edge's shift.", "Only the nearest neighbours are listed, so longer bonds may be left out.", "The remaining notes are on the crystal's structure and ground state.", "In a wide-gap oxide of Ti, V, Nb, Ta, Mo or W, the gap in r²SCAN is typically 0 to 15% below the measured edge of absorption, by our tests."], "caution": "Some of these results are doubtful; see the notes after them.", "values": {"stable_charges": null, "transition_levels": null, "formation_energy_with_fermi_level_at_valence_band_top_eV": null, "formation_energy_with_fermi_level_in_mid_gap_eV": null}, "structure": {"cell": {"a": 3.956, "b": 5.705, "c": 21.598}, "sites": [["Sr", "4i", 0, 0, 0.2962], ["La", "2b", 0, 0.5, 0.5], ["Ta", "2d", 0.5, 0, 0.5], ["Ta", "4i", 0, 0, 0.1356], ["O", "2c", 0.5, 0.5, 0], ["O", "4j", 0.5, 0, 0.1207], ["O", "8l", 0, 0.2366, 0.0596], ["O", "8l", 0, 0.2376, 0.1948]], "relaxed_in": "r²SCAN", "starting_structure": "a calculated one from the Materials Project"}, "ground_state": {"method": "r²SCAN", "program": "our DFT code", "energy_above_hull_meV_per_atom": 24, "magnetic_order": "none"}, "notes_on_the_results": {"notes": ["By its imaginary polar vibration the perfect crystal would distort at 0 K, and these numbers are for the undistorted form.", "The defect's levels aren't settled, since at a charge of +1 the whole cell rearranged. Started from the same rearrangement, the perfect supercell falls by 0.34 eV in PBEsol, so at the search's rough settings the crystal itself isn't stable.", "The study goes on without counting those runs of the defect, so none of the numbers below is settled. Started from the distortion around one of the defect's states, the perfect supercell falls by 0.34 eV in PBEsol, and each state's energy may hold a gain of that kind. As the Fermi level rises through the gap, the defect's charge goes from +1 to −1, then −3. (+1/−1) lies 0.60 eV above the valence-band top and 3.96 eV below the conduction-band bottom. It takes more than one electron at once (negative U), and there the charge 0 lies 0.44 eV higher. (−1/−3) lies 0.90 eV above the valence-band top and 3.66 eV below the conduction-band bottom. It takes more than one electron at once (negative U), and there the charge −2 lies 0.11 eV higher with its hole self-trapped (and its self-interaction taken out).", "At a charge of −3, its 12 nearest O (at first 2.61 to 2.85 Å away) move by up to 0.4 Å outwards and 0.1 Å inwards. At a charge of −1, one O atom nearby moves 1.1 Å towards the site, and then has 1 O at 1.52 Å, while one other O atom moves 1.0 Å towards the site. At a charge of +1, one O atom nearby moves 1.9 Å towards the site, and then has 2 O at 1.45 to 1.50 Å, while one other O atom moves 1.0 Å towards the site.", "Formation energy, not settled: 0.19 eV with the Fermi level in mid-gap (4.03 eV at the valence-band top and −6.64 eV at the conduction-band bottom), under the conditions of growth that favour the defect most, with a chemical potential, counted from the element at 0 K, of −8.13 eV for La, in equilibrium with O₂ gas at 1000 K and 1 bar, solid LaTaO₄ from the Materials Project, solid Sr₂Ta₂O₇ from the Materials Project and solid SrTa₂O₆ from the Materials Project. Under the conditions that favour it least, it costs 5.62 eV more. Where the energy is below zero, the defect would form until it had moved the Fermi level. These energies put the crystal 24 meV per atom above its competing phases of other formulas, which is within the functional's error, so it is taken as level with them, which narrows the chemical potentials' range or fixes them.", "At a charge of +1 the defect can capture an electron from the conduction-band bottom, which frees 3.51 eV. Its luminescence isn't settled, since its levels aren't, so these numbers are only for information. The atoms then rearrange, by 16.8 amu^½ Å in mass-weighted distance, and give 3.43 eV to phonons, so the emission peaks at 0.08 eV. Of that relaxation, 0.40 eV is the correction for the cell's size, mostly for the ions' polarisation beyond it. The motion and its forces are only those within the cell. An atom moves by 1.5 Å or more, so that distance is too long if a like site lies nearer. By the forces that set off that motion, the phonons' mean energy is 49 meV, and so the Huang–Rhys factor is 70. That makes the band 0.97 eV wide at half its height in the cold, and 1.12 eV at 300 K. The two states' parabolas cross 0.00 eV up, which is the classical barrier to capture without light. Any error in HSE06's gap passes into these energies. This capture is at the level (+1/0), 1.04 eV above the valence-band top and 3.51 eV below the conduction-band bottom. That isn't among the levels above, since the state at a charge of 0 misses being stable by 0.44 eV where it comes nearest. In that state, with one unpaired electron and 85% of the atoms' spin on two O, one O atom nearby moves 1.5 Å, and then has 1 O at 1.36 Å.", "At a charge of +1 at least one starting structure didn't settle, or rearranged the whole cell, and is left out. At a charge of −1 or above, the vacancy's holes can bond the anions around it in many ways. So further starting structures brought those anions together, or moved one towards the empty site. The most promising new structures, if any, were also relaxed in r²SCAN, and count where it finds them clearly lower. A still lower one isn't ruled out.", "These further numbers aren't settled. Another state at a charge of +1 isn't counted, since the whole cell rearranged. If it is counted, then by r²SCAN's own states, at +1, 0, −1 and −3, without the trapped one, (+1/−3) lies 0.96 eV above the valence-band top. A rearranged cell's energy may include the 0.34 eV that the perfect supercell gains too."]}, "run_times": {"this_property": ["Our DFT code, r²SCAN single point (17 atoms, 40 k-points): 13 s on 4 vCPUs (AMD EPYC).", "Our DFT code, HSE06 single point with band energies (17 atoms, 25 k-points, bands at 7 k-points): 87 s on 16 vCPUs (AMD EPYC).", "Our DFT code, r²SCAN single point with band energies (17 atoms, 100 k-points, bands at 4 k-points): 25 s on 4 vCPUs (AMD EPYC).", "Our DFT code, r²SCAN DFPT Γ-point phonons, permittivity and Born charges with their ground state (17 atoms, 40 k-points, further k-points of its own for the field's response): 42 s on 16 vCPUs (AMD EPYC).", "pydefect, finite-size charge corrections, 42 runs: 2 to 10 s each on 4 vCPUs, summing to 2.0 min.", "Its runs, timed or not, include those on the perfect crystal, and any on an element, but not those behind its hull of competing phases."]}}